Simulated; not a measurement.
{"formula": "CsPmSiO4", "space_group": "P2_1/m", "property": "effective masses", "method": {"name": "r²SCAN without spin–orbit coupling or phonons, as the bare bands' conductivity masses, averaged over each edge's carriers at 300 K", "program": "Our DFT code and BoltzTraP2 26.3.1"}, "notes": ["A carrier's mass is the harmonic mean over directions.", "The distance to the next band is the least at one k-point, among the states within 0.1 eV of the edge.", "Real 4f levels, which are left out, can lie within the gap, and then take the place of a band edge.", "Values are capped at 50 mₑ. A heavier mass is only rough, and the interpolation's noise can make it far too light.", "Coordinates of k are in the reciprocal axes of the conventional cell.", "The remaining notes are on the crystal's structure and ground state.", "Pm is calculated as trivalent, with its 4f electrons held in the core, so their moment and levels are left out. Its PAW file is pslibrary's, regenerated with an added f projector that was set by agreement with VASP.", "The gap in r²SCAN is usually too narrow, but the 4f levels that are left out, above all Pr's and Tb's, can really lie inside a wide gap, and make the real one narrower still."], "caution": "Some of these results are doubtful; see the notes after them.", "structure": {"cell": {"a": 5.741, "b": 5.703, "c": 8.036, "beta": 107.68}, "sites": [["Cs", "2e", 0.2048, 0.25, 0.4321], ["Pm", "2e", 0.2731, 0.25, 0.9553], ["Si", "2e", 0.7307, 0.25, 0.8459], ["O", "2e", 0.9023, 0.25, 0.7189], ["O", "2e", 0.915, 0.25, 0.0466], ["O", "4f", 0.455, 0.5253, 0.1744]], "relaxed_in": "r²SCAN", "starting_structure": "a calculated one from the Alexandria database"}, "values": {"electron_mass_mₑ": 0.55, "electron_masses_by_direction_mₑ": {"along b": 0.47, "at 19° from a": 0.56, "at 19° from the normal to the ab plane": 0.63}, "electron_density_of_states_mass_mₑ": 0.53, "effective_density_of_conduction_states_at_300_K_per_cm3": 9.7e+18, "conduction_bottom_at": "Γ", "distance_to_the_next_conduction_band_eV": 0.47, "hole_mass_mₑ": 8.8, "hole_masses_by_direction_mₑ": {"along b": 4.9, "along a": 8.4, "normal to the ab plane": "over 50"}, "hole_density_of_states_mass_mₑ": 9.2, "effective_density_of_valence_states_at_300_K_per_cm3": 7e+20, "valence_top_at": "zone-boundary point k = (0, 0, 0.5)", "distance_to_the_next_valence_band_eV": 0.0}, "ground_state": {"method": "r²SCAN", "program": "our DFT code", "energy_above_hull_meV_per_atom": 16, "magnetic_order_without_4f_moments": "none"}, "notes_on_the_results": {"notes": ["The valence band comes within 0.02 eV of its top at Γ too.", "Holes, whose edge lies at the zone-boundary point k = (0, 0, 0.5): 4.89 mₑ along b, 8.40 along a and 52 normal to the ab plane, with a harmonic mean of 8.76. Their band comes within 0.02 eV of that edge at Γ, where the gap counts as direct. Their density-of-states mass, with all bands and valleys, is 9.16 mₑ. At the edge's own wavevector, the next band lies 0.22 eV lower. Among the states within 0.1 eV of the edge, that vertical distance falls to zero."], "on_the_method": {"known_error": "We have no test on bands as narrow as its holes', whose masses depend strongly on the functional, and whose real carriers often hop as small polarons."}}, "run_times": {"this_property": ["Our DFT code, r²SCAN single point with band energies, 5 runs (14 atoms, 36 k-points): from 10 s (bands at 122 k-points) to 20 s (bands at 284 k-points) on 16 vCPUs, summing to 66 s.", "BoltzTraP2, band interpolation and Boltzmann transport (14 atoms, 6 bands, 448 irreducible k-points): 7 s on 4 vCPUs (Intel Xeon).", "Together these used 18 vCPU-minutes."]}}